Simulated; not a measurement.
{"formula": "La3Au7Ge4", "space_group": "C2/m", "property": "plasma frequency and Fermi velocity", "method": {"name": "r²SCAN", "program": "The DFT code and BoltzTraP2 26.3.1", "known_error": "In our tests on 28 metals, its plasma frequencies missed the measured ones by 13% in the median and were mostly too high, most of all in the magnets Fe and FeSn, at 1.7 and 2.6 times the measured."}, "notes": ["BoltzTraP2 interpolated the bands from 1412 irreducible k-points. The sums over the Fermi surface are at 300 K, without spin–orbit coupling. The plasma frequency is Drude's, unscreened. All electrons are taken to have one mean free path λ, which isn't calculated. Correlations that make electrons heavier are left out."], "values": {"plasma_frequency_eV": 2.84, "rms_fermi_velocity_1e5_m_per_s": 4.28, "resistivity_times_mean_free_path_1e-16_ohm_m2": 28.3, "lowest_plasma_frequency_eV": 2.28, "highest_plasma_frequency_eV": 3.53, "resistivity_times_mean_free_path_along_best_axis_1e-16_ohm_m2": 18.7, "resistivity_times_mean_free_path_along_worst_axis_1e-16_ohm_m2": 42.2}, "structure": {"cell": {"a": 16.578, "b": 4.475, "c": 9.754, "beta": 125.68}, "sites": [["La", "2a", 0, 0, 0], ["La", "4i", 0.3099, 0, 0.3082], ["Au", "2c", 0, 0, 0.5], ["Au", "4i", 0.1465, 0, 0.4084], ["Au", "4i", 0.3338, 0, 0.974], ["Au", "4i", 0.4906, 0, 0.6978], ["Ge", "4i", 0.1306, 0, 0.8481], ["Ge", "4i", 0.3318, 0, 0.7073]], "relaxed_in": "r²SCAN", "starting_structure": "a calculated one from the Alexandria database"}, "ground_state": {"method": "r²SCAN", "program": "dft", "energy_above_hull_meV_per_atom": 30, "magnetic_order": "none"}, "notes_on_the_results": {"notes": ["The plasma frequency is 3.53 eV along b, 2.55 at 20° from [101] and 2.28 at 14° from [10−1], with a root mean square of 2.84. On their own k-mesh, these sums have 0.35 states per eV and atom at the Fermi level.", "The resistivity times λ is 18.7 × 10⁻¹⁶ Ω m² along b, 34.7 at 17° from the normal to the bc plane and 42.2 at 17° from c, with a harmonic mean of 28.3."]}, "run_times": {"this_property": ["r²SCAN single point with band energies, 8 runs (14 atoms, 144 k-points): from 12 s (bands at 85 k-points) to 62 s (bands at 706 k-points) on 16 vCPUs (AMD EPYC), summing to 6.0 min.", "BoltzTraP2, band interpolation and Boltzmann transport, 4 runs (14 atoms): from 4 s (6 bands, 85 irreducible k-points) to 9 s (7 bands, 1,412 irreducible k-points) on 4 vCPUs (Intel Xeon), summing to 24 s.", "Together these used 98 vCPU-minutes."]}}